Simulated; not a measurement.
{"formula": "C9H18N4O2", "space_group": "P-1", "property": "effective masses", "method": {"name": "r²SCAN+rVV10 without spin–orbit coupling or phonons, as the bare bands' conductivity masses, averaged over each edge's carriers at 300 K", "program": "The DFT code and BoltzTraP2 26.3.1"}, "notes": ["A carrier's mass is the harmonic mean over directions.", "The distance to the next band is the least at one k-point, among the states within 0.1 eV of the edge.", "A density-of-states mass gives the effective density of states at 300 K, and can lie under the conductivity mass where a band isn't parabolic.", "Values are capped at 50 mₑ. A heavier mass is only rough, and the interpolation's noise can make it far too light.", "Coordinates of k are in the reciprocal axes of the conventional cell.", "The remaining notes are on the crystal's structure and ground state.", "In a crystal of molecules, the gap in r²SCAN+rVV10 was typically 35 to 45% narrower than by G₀W₀ in our tests."], "structure": {"cell": {"a": 8.474, "b": 8.493, "c": 8.488, "alpha": 70.86, "beta": 83.01, "gamma": 62.19}, "sites": [["C", "2i", 0.0148, 0.3116, 0.1994], ["C", "2i", 0.0927, 0.7323, 0.2929], ["C", "2i", 0.1127, 0.1007, 0.2676], ["C", "2i", 0.1867, 0.6103, 0.8242], ["C", "2i", 0.2196, 0.8095, 0.1988], ["C", "2i", 0.2168, 0.2128, 0.7007], ["C", "2i", 0.3981, 0.0767, 0.7902], ["C", "2i", 0.4536, 0.6453, 0.71], ["C", "2i", 0.4895, 0.8108, 0.6868], ["H", "2i", 0.0382, 0.3687, 0.2874], ["H", "2i", 0.0672, 0.3618, 0.0801], ["H", "2i", 0.0801, 0.7391, 0.4213], ["H", "2i", 0.1082, 0.0889, 0.0304], ["H", "2i", 0.1273, 0.0261, 0.8085], ["H", "2i", 0.1499, 0.5848, 0.2995], ["H", "2i", 0.19, 0.8118, 0.6093], ["H", "2i", 0.1871, 0.3551, 0.6931], ["H", "2i", 0.2185, 0.2083, 0.5723], ["H", "2i", 0.2556, 0.7757, 0.0818], ["H", "2i", 0.3422, 0.7453, 0.2747], ["H", "2i", 0.3672, 0.2333, 0.3345], ["H", "2i", 0.3969, 0.103, 0.9081], ["H", "2i", 0.4168, 0.9214, 0.5741], ["H", "2i", 0.5022, 0.1059, 0.7145], ["H", "2i", 0.5162, 0.5834, 0.6097], ["H", "2i", 0.5114, 0.5385, 0.8291], ["H", "2i", 0.481, 0.2038, 0.0746], ["O", "2i", 0.1574, 0.0192, 0.4173], ["O", "2i", 0.2698, 0.4703, 0.9424], ["N", "2i", 0.0809, 0.1647, 0.7947], ["N", "2i", 0.142, 0.0118, 0.1548], ["N", "2i", 0.2637, 0.7005, 0.7078], ["N", "2i", 0.4305, 0.8836, 0.8276]], "relaxed_in": "r²SCAN+rVV10", "starting_structure": "a measured one from the Crystallography Open Database"}, "values": {"electron_mass_mₑ": 4.5, "electron_masses_by_direction_mₑ": {"at 7° from [1−10]": 2.6, "at 18° from [110]": 4.5, "at 8° from c": 17}, "electron_density_of_states_mass_mₑ": 4.6, "effective_density_of_conduction_states_at_300_K_per_cm3": 2.5e+20, "conduction_bottom_at": "zone-boundary point k = (0.5, 0.5, 0)", "distance_to_the_next_conduction_band_eV": 0.03, "hole_mass_mₑ": 17, "hole_masses_by_direction_mₑ": {"at 17° from the normal to the bc plane": 8.4, "at 16° from b": 27, "at 18° from c": "over 50"}, "hole_density_of_states_mass_mₑ": 10, "effective_density_of_valence_states_at_300_K_per_cm3": 8.1e+20, "valence_top_at": "Γ", "distance_to_the_next_valence_band_eV": 0.07}, "ground_state": {"method": "r²SCAN+rVV10", "program": "dft", "energy_above_hull_meV_per_atom": 130, "magnetic_order": "none"}, "notes_on_the_results": {"notes": ["Holes, whose edge lies at Γ: 8.40 mₑ at 17° from the normal to the bc plane, 27.4 at 16° from b and 55 at 18° from c, with a harmonic mean of 17.3. Their density-of-states mass, with all bands and valleys, is 10.1 mₑ. At the edge's own wavevector, the next band lies 0.13 eV lower. Among the states within 0.1 eV of the edge, that vertical distance falls to about 0.07 eV.", "The remaining notes are on the crystal's structure and ground state.", "Its volume ends 7% smaller than in the measured structure from which it began. The calculation leaves out thermal and zero-point expansion."], "on_the_method": {"known_error": "We have no test on crystals of molecules or on bands as narrow as its electrons' and holes', whose masses depend strongly on the functional, and whose real carriers often hop as small polarons."}}, "run_times": {"this_property": ["r²SCAN+rVV10 single point with band energies, 4 runs (66 atoms, 3×3×3 k-mesh): from 37 s (bands at 61 k-points) to 80 s (bands at 320 k-points) on 16 vCPUs (Intel Xeon), summing to 3.9 min.", "BoltzTraP2, band interpolation and Boltzmann transport (66 atoms, 8 bands, 320 irreducible k-points): 5 s on 4 vCPUs (Intel Xeon).", "Together these used 63 vCPU-minutes."]}}